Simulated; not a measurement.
{"formula": "TlSbTe2", "space_group": "R-3m", "property": "Mössbauer parameters", "of": {"nucleus": "121Sb"}, "method": {"name": "r²SCAN+rVV10", "program": "dft", "known_error": "In our tests its isomer shifts missed 16 measured ones by 0.5 mm/s on average, and its quadrupole couplings missed 83 measured ones of various elements, three of them Sb's, by 10% in the median."}, "notes": ["The parameters are for atoms at rest. Velocities are for the γ ray of 37.13 keV. The coupling is eQVzz, for the ground level's tabulated quadrupole moment Q of −543 mb (Stone, IAEA, INDC(NDS)-0833, 2021).", "The isomer shift is against InSb, from the density at the nucleus by a straight line that is fitted to the measured shifts of 16 sites. In our tests that line put InSb itself at +0.47 mm/s, and not at zero. How well it ranks similar crystals hasn't been tested.", "Spin–orbit coupling is left out, which can move the gradients at and beside Tl, Sb and Te. In our tests it moved some heavy elements' by next to nothing, and Bi's in Bi₂Se₃ by over half.", "The remaining notes are on the crystal's structure and ground state.", "The ground state's two gaps alone don't show whether spin–orbit coupling has inverted the bands.", "Without spin–orbit coupling, a narrow gap in r²SCAN+rVV10 of a compound of Sb, Te, Hg or Tl can be too wide as well as too narrow.", "With spin–orbit coupling a gap in r²SCAN+rVV10 is usually too narrow, unless the bands are inverted, so it needn't be nearer the real one than the gap without."], "caution": "The crystal's structure or ground state is in some doubt; see the notes after the results.", "structure": {"cell": {"a": 4.438, "c": 23.419}, "sites": [["Tl", "3a", 0, 0, 0], ["Sb", "3b", 0, 0, 0.5], ["Te", "6c", 0, 0, 0.2402]], "relaxed_in": "r²SCAN+rVV10", "starting_structure": "a measured one from the Crystallography Open Database"}, "values": {"sites": {"Sb": {"isomer_shift_mm_per_s": -6.72, "quadrupole_coupling_mm_per_s": 0.39, "Vzz_1e21_V_per_m2": -0.89, "asymmetry": 0, "Vzz_axis": "along c"}}}, "ground_state": {"method": "r²SCAN+rVV10", "program": "dft", "energy_above_hull_meV_per_atom": 0, "magnetic_order": "none"}, "notes_on_the_results": {"notes": ["By Löwdin's projections, Sb's valence shell holds 1.94 s and 2.69 p electrons, of which the p orbital along the axis of Vzz holds 0.89 electrons, and the two across it 0.90 each on average. These counts move charge from anions to cations, so they compare only between sites with like neighbours, and to about 0.03 electron. In our tests an imbalance of under 0.2 electron followed the gradient poorly. In a few test crystals an s electron was worth about −19 mm/s of shift, and a p electron +1.", "The remaining notes are on the crystal's structure and ground state.", "Learned potentials relaxed some other structures of this formula and put them higher, and DFT didn't calculate them, so one may still be lower."]}, "run_times": {"this_property": ["r²SCAN+rVV10 single point with electric field gradients (4 atoms, 338 k-points): 6 s on 4 vCPUs (AMD EPYC).", "r²SCAN+rVV10 single point (4 atoms, 338 k-points): 9 s on 4 vCPUs (AMD EPYC).", "Together these used 60 vCPU-seconds."]}}